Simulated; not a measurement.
{"formula": "CaAlSiN3", "space_group": "Cc", "property": "relaxed structure and ground state", "method": {"name": "r²SCAN-L", "program": "VASP 6.6.1", "in_general": "The crystal is relaxed with density functional theory in VASP, a plane-wave PAW code, using r²SCAN-L, a meta-GGA functional that takes the density's Laplacian in place of the orbitals' kinetic energy, with spin. DFT starts from a learned potential's guess (PET-MAD or PET-OMat) where that lies near the starting structure, and from the starting structure too where the guess goes far. A few collinear magnetic orders are tried wherever a moment survives, and the relaxation keeps the starting symmetry unless such an order lowers it. All this is at 0 K, for perfectly ordered crystals, without zero-point energy, spin–orbit coupling, a Hubbard U or long-range dispersion forces. VASP gives the energies, forces and stresses, and our own optimiser moves the atoms and the cell, with the stress corrected for the finite cutoff. With moments it converges badly in VASP at these settings. In our tests on 16 small magnets a tenth of its runs failed, and only four crystals had a result after four or more hours on 16 CPUs. Four elements that it doesn't take here converged in it to energies that seem too low by over 0.1 eV per atom, and a compound could do the same.", "caveats": ["In our tests this functional took one or more elements, which it isn't run on, to energies that seem too low by over 0.1 eV per atom. A compound could do the same.", "Al and Si are usually mixed on one site. Here they are ordered, in Cc."]}, "values": {"volume_Å3_per_atom": 11.65, "density_g_per_cm3": 3.26, "formation_energy_eV_per_atom": -1.422, "band_gap_eV": 3.55, "least_direct_gap_eV": 3.57, "magnetic_order": "none"}, "structure": {"cell": {"a": 9.839, "b": 5.642, "c": 5.035, "beta": 90.13}, "sites": [["Ca", "4a", 0, 0.1873, 0], ["Al", "4a", 0.1763, 0.3406, 0.4672], ["Si", "4a", 0.328, 0.1571, 0.9722], ["N", "4a", -0.005, 0.2518, 0.508], ["N", "4a", 0.2158, 0.36, 0.1038], ["N", "4a", 0.2925, 0.1162, 0.6297]], "relaxed_in": "r²SCAN-L", "starting_structure": "a guess, made by putting its elements into the structure of NaSi2N3 from the Materials Project", "before_relaxation": {"space_group": "Cc", "cell": {"a": 9.791, "b": 5.683, "c": 5.047, "beta": 90}, "sites": [["Ca", "4a", 0, 0.1641, 0], ["Al", "4a", 0.1707, 0.3461, 0.4715], ["Si", "4a", 0.3293, 0.1539, 0.9715], ["N", "4a", 0, 0.2733, 0.5141], ["N", "4a", 0.2191, 0.3747, 0.124], ["N", "4a", 0.2809, 0.1253, 0.624]]}}, "notes_on_the_results": {"notes": ["Relaxed CaAlSiN₃: space group Cc, 12 atoms in the primitive cell, 11.65 Å³ per atom, 3.26 g/cm³", "Neighbours: Ca has 6 N (5 at 2.39 to 2.58 and 1 at 3.17 Å), 1 Al at 3.04 Å and 4 Si at 3.05 to 3.27 Å [4 more N at 3.39 to 3.46 Å]. Al has 4 N (1 at 1.86, 2 at 1.87 and 1 at 1.89 Å) [AlN₄ tetrahedron, angles 105 to 114°]. Si has 4 N (1 at 1.72, 1 at 1.73 and 2 at 1.77 Å) [SiN₄ tetrahedron, angles 106 to 114°]. N1 has 1 Si at 1.73 Å, 1 Al at 1.87 Å (Si–N–Al 145°) and 4 Ca (3 at 2.48 to 2.58 and 1 at 3.17 Å). N2 has 1 Si at 1.72 Å, 2 Al at 1.86 and 1.87 Å and 1 Ca at 2.39 Å. N3 has 2 Si at 1.77 Å, 1 Al at 1.89 Å and 1 Ca at 2.41 Å. The shortest Si–Si distance is 3.08 Å, Al–Si 3.09 Å, Al–Al 3.09 Å and Ca–Ca 3.29 Å.", "Formation energy: −1.422 eV per atom, from fcc Ca (space group Fm-3m), fcc Al (space group Fm-3m), Si (space group Fd-3m) and N₂ molecules.", "Magnetism: no moments survive from a start with parallel spins.", "Band gap (r²SCAN-L): 3.55 eV, indirect, from a point near k = (0, 0, 0.17) to Γ. At their nearest, the two edges' k-points lie 0.21 Å⁻¹ apart. The least direct gap is 3.57 eV, at Γ. Here k is in the reciprocal axes of the conventional cell."]}, "run_times": {"this_calculation": ["The learned potential PET-MAD, first guess at the structure, which DFT may not use (12 atoms): 11 s on 4 vCPUs (AMD EPYC).", "VASP, r²SCAN-L single point (12 atoms, 36 k-points, spin-polarised, light settings): 4.0 min on 4 vCPUs (AMD EPYC).", "VASP, r²SCAN-L single point (12 atoms, 144 k-points): 1.7 min on 16 vCPUs (Intel Xeon).", "The learned potential PET-OMat, finite-difference Hessian to precondition DFT's relaxation (12 atoms): 15 s on 4 vCPUs (AMD EPYC).", "VASP, r²SCAN-L relaxation (12 atoms, 36 k-points, 3 steps): 2.4 min on 16 vCPUs (Intel Xeon).", "VASP, r²SCAN-L single point with band energies (12 atoms, 72 k-points, bands at 136 k-points): 2.6 min on 16 vCPUs (Intel Xeon).", "Together these used 2.1 vCPU-hours."]}}